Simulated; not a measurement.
{"formula": "MgGaAlTeSe3", "space_group": "P1", "property": "dielectric response", "method": {"name": "r²SCAN perturbation theory for the field, and r²SCAN+rVV10 finite displacements for the vibrations, at 0 K", "program": "dft", "known_error": "In our tests against measurements, in r²SCAN, electronic permittivities of main-group and closed-shell compounds were typically 4% too high (65 crystals), and static ones under 20 were 4% off (85, mostly measured at room temperature)."}, "notes": ["The indices and the reflectance, at normal incidence, hold well below the gap and above the vibrations, and the polarisability is by Clausius and Mossotti's relation. A single permittivity is a mean over directions, and the single index and the reflectance follow from the mean electronic permittivity. The principal indices are listed lowest first, and the birefringence is their spread.", "Tensors have x along a and y in the plane of a and b, and a Born tensor is that of the atom at its site's listed position, with a row for each direction of the field. An element's sites are numbered in the structure's order.", "The listed frequencies are harmonic, at Γ and transverse, with each degenerate set given once. Stability away from Γ wasn't calculated.", "The static permittivity is for a cell that keeps its shape, so it leaves out any part from a piezoelectric strain.", "The values leave out spin–orbit coupling.", "The remaining notes are on the crystal's structure and ground state.", "The gap in r²SCAN+rVV10 is typically 20 to 30% too narrow, by our tests."], "values": {"static_permittivity": 8.57, "electronic_permittivity": 5.89, "ionic_permittivity": 2.67, "refractive_index": 2.43, "principal_refractive_indices": [2.4, 2.416, 2.465], "birefringence": 0.065, "reflectance_below_the_gap": 0.173, "electronic_polarisability_Å3_per_formula_unit": 27.8, "static_permittivity_tensor": [[8.5, -0.19, 0.06], [-0.19, 8.4, 0.13], [0.06, 0.13, 8.79]], "electronic_permittivity_tensor": [[5.82, -0.05, -0.06], [-0.05, 5.79, 0.02], [-0.06, 0.02, 6.06]], "born_charges_e": [{"site": "Mg", "mean": 2.05, "tensor": [[2.12, -0.26, 0.02], [0.24, 2.25, -0.04], [0.09, -0.09, 1.78]]}, {"site": "Ga", "mean": 2.59, "tensor": [[2.53, 0.42, -0.03], [-0.49, 2.47, 0], [-0.05, 0.12, 2.77]]}, {"site": "Al", "mean": 2.44, "tensor": [[2.3, -0.53, 0.06], [0.52, 2.35, 0], [-0.04, 0.05, 2.67]]}, {"site": "Te", "mean": -1.41, "tensor": [[-1.17, 0.38, -0.41], [0.19, -1.62, -0.34], [-0.43, -0.39, -1.44]]}, {"site": "Se1", "mean": -1.9, "tensor": [[-2.04, -0.22, -0.46], [-0.36, -1.69, 0.16], [-0.52, 0.23, -1.96]]}, {"site": "Se2", "mean": -1.87, "tensor": [[-2.03, -0.21, 0.48], [-0.34, -1.68, -0.38], [0.64, -0.46, -1.9]]}, {"site": "Se3", "mean": -1.9, "tensor": [[-1.7, 0.42, 0.35], [0.24, -2.08, 0.6], [0.33, 0.53, -1.93]]}], "infrared_active_frequencies_cm-1": [71, 81, 95, 104, 112, 121, 131, 166, 190, 223, 230, 242, 249, 272, 280, 313, 355, 360], "permittivity_that_each_adds": [0.07, 0.15, 0.04, 0.06, 0.03, 0.03, 0.06, 0.01, 0.01, 0.23, 0.17, 0.18, 0.45, 0.32, 0.37, 0.11, 0.2, 0.19], "other_optical_frequencies_cm-1": [], "highest_polar_longitudinal_frequency_cm-1": 381}, "structure": {"cell": {"a": 5.798, "b": 5.914, "c": 6.777, "alpha": 114.26, "beta": 114.51, "gamma": 91.06}, "sites": [["Mg", "1a", 0, 0, 0], ["Ga", "1a", 0.5276, 0.4895, 0.0132], ["Al", "1a", 0.7862, 0.2624, 0.5235], ["Te", "1a", 0.4071, 0.8624, 0.2974], ["Se", "1a", 0.1528, 0.1306, 0.7461], ["Se", "1a", 0.6255, 0.5963, 0.7429], ["Se", "1a", 0.9007, 0.3941, 0.2786]], "relaxed_in": "r²SCAN+rVV10", "starting_structure": "a calculated one from the Open Quantum Materials Database"}, "ground_state": {"method": "r²SCAN+rVV10", "program": "dft", "energy_above_hull_meV_per_atom": 37, "magnetic_order": "none"}, "notes_on_the_results": {"notes": ["Of the 2.67 that the ions add to the mean permittivity, 0.45 comes from the vibration at 249 cm⁻¹ (kinetic energy 76% Mg and 12% Se), 0.37 from that at 280 cm⁻¹ (72% Mg and 22% Se) and 0.32 from that at 272 cm⁻¹ (76% Mg and 18% Se). The lowest vibration that adds 0.1 or more is at 81 cm⁻¹ (70% Se and 16% Te), and adds 0.15. The polar vibrations' mean frequency, weighted by what each adds and taken over inverse squares, is 188 cm⁻¹. That leaves out those under 81 cm⁻¹, which together add only 0.07.", "The lowest optical vibration's kinetic energy is 43% Se and 38% Te, and the highest one's 83% Al and 16% Se."]}, "run_times": {"this_property": ["r²SCAN+rVV10 finite-difference Γ-point phonons with their ground state (7 atoms, 100 k-points): 2.8 min on 16 vCPUs (Intel Xeon).", "r²SCAN DFPT permittivity and Born charges with their ground state (7 atoms, 100 k-points, further k-points of its own for the field's response): 23 s on 16 vCPUs (AMD EPYC).", "Together these used 51 vCPU-minutes."]}}